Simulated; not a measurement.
{"formula": "MgIn2VF6", "space_group": "Fm-3m", "property": "magnetic ordering temperature, exchange couplings and magnons", "method": {"name": "r²SCAN+U (U = 1 eV on V) fit to collinear orders' energies, with a classical Monte Carlo", "program": "The DFT code and UppASD 6.0.2", "known_error": "On oxides and fluorides with a U it was mostly too low, and came within a quarter of the measured ordering temperature for 7 of 9 in our first test but only 1 of 11 in a second, where it gave 0.1 to 2 times the measured one, and it was far too high for a ferromagnetic iodide."}, "notes": ["These values belong to the calculated collinear order, which may well not be the real one, and another order would have others.", "The couplings are from the energies of collinear orders, with the relaxed crystal held. 10 runs were made, in cells of up to 40 atoms. The k-meshes have 16 to 36 points.", "The magnons are from linear spin-wave theory without anisotropy.", "The Curie–Weiss temperature is much rougher than an ordering temperature, and can have the wrong sign where couplings compete.", "A coupling's neighbours are the number of such pairs that an atom of its first site has, on average.", "With the same couplings, quantum spins S would have mean-field and Curie–Weiss temperatures (S + 1)/S times as large as these classical ones.", "With a U the couplings and magnons may still be too strong. Classical spins order too low, which can hide that in the temperature.", "The remaining notes are on the crystal's structure and ground state.", "In our tests on five chlorides and bromides, the gap in r²SCAN with a U was up to 1.5 eV too narrow. We have tested no fluoride, whose gap may be several eV too narrow.", "r²SCAN+U can choose the wrong magnetic order, or give one to a crystal that really has none."], "caution": "The crystal's structure or ground state is in some doubt; see the notes after the results.", "structure": {"cell": {"a": 8.254}, "sites": [["Mg", "4a", 0, 0, 0], ["In", "8c", 0.25, 0.25, 0.25], ["V", "4b", 0.5, 0.5, 0.5], ["F", "24e", 0.244, 0, 0]], "relaxed_in": "r²SCAN+U (U = 1 eV on V)", "starting_structure": "a calculated one from the Alexandria database"}, "values": {"curie_temperature_K": 1.3, "mean_field_temperature_K": 1.7, "curie_weiss_temperature_K": 1.7, "model_keeps_the_order": true, "magnon_bandwidth_meV": 0.39, "spin_wave_stiffness_meV_Å2": 1.6, "exchange_stiffness_pJ_per_m": 0.01, "mean_spins_with_what_they_induce_μB": {"V": 3.0}, "chief_couplings": [{"pair": "V–V", "distance_Å": 5.84, "neighbours": 12, "J_meV": 0.04}, {"pair": "V–V", "distance_Å": 8.25, "neighbours": 6, "J_meV": 0.0}]}, "ground_state": {"method": "r²SCAN+U", "program": "dft", "energy_above_hull_meV_per_atom": 76, "magnetic_order": "ferromagnetic", "kind_of_order_is_decided_in_this_method": false}, "notes_on_the_results": {"notes": ["They are fitted to E = −Σ J e·e over pairs of unit vectors, so a positive J favours parallel spins. There are 2 couplings, out to 8.3 Å, which take in those of longer bonds. The fit misses the energies by 0.00 meV per spin, where those energies span 0.30 meV per spin.", "All of one atom's couplings add up to: V +0.43 meV.", "In the model this order is stable against every small turn, so no spiral, canting or other order lies lower.", "The remaining notes are on the crystal's structure and ground state.", "The magnetic order is undecided, since the lowest states are too close to rank with confidence.", "The gap depends on the order: in r²SCAN+U and on the same k-points, another state, with opposed spins and no net moment, has a gap that is 0.07 eV wider."]}, "run_times": {"this_property": ["r²SCAN+U single point, 8 runs (spin-polarised): from 18 s (20 atoms, 36 k-points) to 69 s (40 atoms, 16 k-points) on 4 vCPUs (Intel Xeon), summing to 5.1 min.", "r²SCAN+U single point, 2 runs (40 atoms, 16 k-points, spin-polarised): 8 s each on 16 vCPUs (AMD EPYC).", "UppASD, classical Heisenberg Monte Carlo temperature scan with the model's ground state and spin waves (1 spin and 9 couplings per cell, supercells of some thousands of spins): 17 s on 16 vCPUs (Intel Xeon).", "Together these used 29 vCPU-minutes."]}}